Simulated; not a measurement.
{"formula": "Sr2YbS3", "space_group": "P-3m1", "property": "Bader charges", "method": {"name": "r²SCAN+rVV10, with Bader's analysis of the density", "program": "our DFT code", "known_error": "In our tests on over 100 crystals, our DFT code's and VASP's mean charges of an element differed by 0.01 e in the median, and by about 0.3 e at most, in perchlorates, where our DFT code's match a calculation with all the electrons."}, "notes": ["A Bader charge is not an oxidation state: in a salt it's usually smaller, and in an alloy it also counts how the atoms share the space.", "Our own script averages the atoms' charges, and gives any maximum of the density on a bond between two like atoms of a non-metal or metalloid to those atoms.", "Electrons between the atoms, as in an electride, count as an atom's unless the density has a maximum there.", "The values leave out spin–orbit coupling.", "The remaining notes are on the crystal's structure and ground state.", "r²SCAN binds trivalent Yb too weakly, by about 0.6 eV for each Yb atom beyond its usual error, and divalent YbCl₂ by 0.4, in our tests against measurement."], "caution": "The crystal's structure or ground state is in some doubt; see the notes after the results.", "structure": {"cell": {"a": 4.131, "c": 10.199}, "sites": [["Sr", "2d", "1/3", "2/3", 0.3272], ["Yb", "1a", 0, 0, 0], ["S", "1b", 0, 0, 0.5], ["S", "2d", "1/3", "2/3", 0.8496]], "relaxed_in": "r²SCAN+rVV10", "starting_structure": "a calculated one from the Open Quantum Materials Database"}, "values": {"mean_charges_e": {"Sr": 1.49, "Yb": 1.57, "S": -1.52}, "mean_basin_volumes_Å3": {"Sr": 18.4, "Yb": 16.3, "S": 32.5}}, "ground_state": {"method": "r²SCAN+rVV10", "program": "our DFT code", "energy_above_hull_meV_per_atom": 29, "magnetic_order": "none"}, "notes_on_the_results": {"notes": ["The remaining notes are on the crystal's structure and ground state.", "r²SCAN puts ytterbium's filled 4f states too high, which often closes a gap. In that functional the crystal's electrons nearly fill whole bands, so the real one may well be a semiconductor.", "Spin–orbit coupling takes the ground state's density of states at the Fermi level from 0.42 to 0.00 per eV per atom."]}, "run_times": {"this_property": ["Our DFT code, r²SCAN+rVV10 single point with Bader charges (6 atoms, 576 k-points, spin-polarised): 30 s on 16 vCPUs (Intel Xeon)."]}}